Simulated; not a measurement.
{"formula": "Na2CeI6", "space_group": "R-3", "property": "effective masses", "method": {"name": "r²SCAN+rVV10 without spin–orbit coupling or phonons, as the bare bands' conductivity masses, averaged over each edge's carriers at 300 K", "program": "The DFT code and BoltzTraP2 26.3.1"}, "notes": ["A carrier's mass is the harmonic mean over directions.", "The distance to the next band is the least at one k-point, among the states within 0.1 eV of the edge.", "A density-of-states mass gives the effective density of states at 300 K, and can lie under the conductivity mass where a band isn't parabolic.", "Spin–orbit coupling on its heavy atoms can change the masses markedly.", "Values are capped at 50 mₑ. A heavier mass is only rough, and the interpolation's noise can make it far too light.", "Coordinates of k are in the reciprocal axes of the conventional cell.", "The remaining notes are on the crystal's structure and ground state.", "r²SCAN leaves the 4f electron of trivalent Ce at the Fermi level, which can make an insulator a metal. A partly filled 4f shell has several states in r²SCAN, and a calculation can end in one that is up to 0.1 eV per atom above the lowest.", "With spin–orbit coupling a gap in r²SCAN+rVV10 is usually too narrow, so it needn't be nearer the real one than the gap without."], "caution": "Some of these results are doubtful; see the notes after them.", "values": {"electron_mass_mₑ": "over 50", "electron_masses_by_direction_mₑ": {"in the ab plane": "over 50", "along c": "over 50"}, "electron_mass_within_layers_mₑ": "over 50", "electron_density_of_states_mass_mₑ": 36, "effective_density_of_conduction_states_at_300_K_per_cm3": 5.5e+21, "conduction_bottom_at": "zone-boundary point k = (0, 0.5, 1)", "distance_to_the_next_conduction_band_eV": 0.15, "hole_mass_mₑ": 2.4, "hole_masses_by_direction_mₑ": {"in the ab plane": 3.7, "along c": 1.4}, "hole_density_of_states_mass_mₑ": 3.3, "effective_density_of_valence_states_at_300_K_per_cm3": 1.5e+20, "valence_top_at": "Γ", "distance_to_the_next_valence_band_eV": 0.02}, "structure": {"cell": {"a": 7.708, "c": 20.717}, "sites": [["Na", "6c", 0, 0, 0.3309], ["Ce", "3a", 0, 0, 0], ["I", "18f", -0.0054, 0.3155, 0.9141]], "relaxed_in": "r²SCAN+rVV10", "starting_structure": "a calculated one, made by putting other elements into a structure from the Materials Project or the Crystallography Open Database and relaxing it with the learned potential PET-OMat"}, "ground_state": {"method": "r²SCAN+rVV10", "program": "dft", "energy_above_hull_meV_per_atom": 26, "magnetic_order": "none"}, "notes_on_the_results": {"notes": ["The conduction band comes within 0.02 eV of its bottom at Γ too.", "Electrons, whose edge lies at the zone-boundary point k = (0, 0.5, 1): 17000 mₑ in the ab plane and 46000 along c, with a harmonic mean of 21000. Within the layers the harmonic mean is 16000. Their band comes within 0.02 eV of that edge at Γ, where the gap counts as direct. Their density-of-states mass, with all bands and valleys, is 36.2 mₑ. At the edge's own wavevector, the next band lies 0.17 eV higher. Among the states within 0.1 eV of the edge, that vertical distance falls to about 0.15 eV.", "HSE06 puts the conduction bottom at zone-boundary point k = (0, 0, 1.5), so the electrons' masses may differ from these.", "The conduction band may be cerium's 4f, which r²SCAN misplaces.", "The remaining notes are on the crystal's structure and ground state.", "At its size, the gap in r²SCAN+rVV10 is typically 20 to 40% too narrow, by our tests, and can be under half the real one.", "Its Ce comes out tetravalent, with no moment, which is doubtful in a compound without N, O, F or Cl: in our tests Ce was trivalent in all 30 such compounds that had a gap and a measured structure, though most of their formulas ask for that. So the real crystal, if it exists, may have moments on Ce, and then a narrower gap or none, whatever the method's usual error."], "on_the_method": {"known_error": "We have no test on bands as narrow as its electrons', whose masses depend strongly on the functional, and whose real carriers often hop as small polarons."}}, "run_times": {"this_property": ["r²SCAN+rVV10 single point with band energies, 2 runs (9 atoms, 3×3×3 k-mesh): 12 s (bands at 30 k-points) and 15 s (bands at 1 k-point) on 4 vCPUs.", "r²SCAN+rVV10 single point with band energies, 4 runs (9 atoms, 3×3×3 k-mesh): from 12 s (bands at 218 k-points) to 22 s (bands at 320 k-points) on 16 vCPUs, summing to 66 s.", "BoltzTraP2, band interpolation and Boltzmann transport (9 atoms, 14 bands, 317 irreducible k-points): 8 s on 4 vCPUs (Intel Xeon).", "Together these used 20 vCPU-minutes."]}}